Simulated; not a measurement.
{"property": "formation energy and charge levels of a defect in a 2D semiconductor or insulator", "host": "monolayer WS₂ (2H)", "formula": "WS2", "defect": "an adatom of Li", "symbol": "Li_ad", "series": ["Adatoms on monolayer WS₂, with what is put in changing", "Monolayers with Li as an adatom, with the host changing"], "method": "Plane-wave PAW DFT in our DFT code, on a free-standing monolayer that repeats only in its plane, with no symmetry and no vibrations. r²SCAN+rVV10 made 70 rough relaxations in a cell of 48 sites at one k-point, from different sites, remade bonds, random moves and net spins, and from the lowest neutral shapes among 120 relaxations in the learned potential PET-MAD and in another. r²SCAN+rVV10 relaxed the lowest few at each charge in the main cell of 108 sites at Γ, and HSE06, which has no dispersion here, relaxed the lowest few of those, and each charge's shape at the next. r²SCAN+rVV10 also tried HSE06's lowest. rev-vdW-DF2 relaxed only r²SCAN+rVV10's lowest, or failing that HSE06's. Each of these three functionals has its own lattice, which is held. Forces were brought under 0.025 eV/Å. The charges from −2 to +2 were tried. The screened hybrid is a single point on HSE06's structure. It is r²SCAN with a share of exact exchange that follows the sheet's calculated screening, from 7% at short range to 100% at long range. Spin–orbit coupling is only in the values that name it, which are single points with any moment along the normal. Each listed charge's lowest state in the main cell was tested by our DFT code's search for lower electronic states. A charged cell is corrected to a lone defect by our own form of the dielectric-slab correction (after Komsa and others, Phys. Rev. X 4, 031044), with r²SCAN+rVV10's static polarisabilities and the far atoms' potentials. The large cell has 243 sites.", "lab_check_and_known_error": "This kind missed its lab check for levels, sites and ionisation energies, and passed it for the type of doping. The levels were measured by tunnelling in Mo and W dichalcogenides on substrates, while these sheets are free, and are themselves uncertain by 0.1 to 0.35 eV. With spin–orbit shifts added, HSE06's one-electron levels missed 21 measured depths by 0.30 eV on average (14% of the gap, against a mark of 10%), mostly by being shallower, and ordered 87% of clearly different pairs rightly. Its charge transition levels missed 12 by 0.29 eV (15%), the screened hybrid's by 0.27 (14%), and both ordered only 55% rightly. HSE06 had the measured type of doping in 24 of 26 cases, and the site, shape or spin in 10 of 14, some of them measured on thicker crystals, and two hosts' ionisation energies missed by 3% on average. Before doubtful measurements were set aside those were 25 of 29, 10 of 15 and, for three hosts, 6%. No formation energy was checked against a measurement. In r²SCAN+rVV10, and mostly in Mo and W dichalcogenides, a cell about twice as large moved formation energies and levels by 0.02 eV on average (under 1% of the mean energy or gap), though a shallow carrier's can move by 0.2. In that functional VASP repeated 49 formation energies to 0.02 eV on average (0.7% of their mean size), and 99 levels to under 0.01 eV (0.3% of the gap). In 59 cases from across this kind, a search with three times the starts found an HSE06 state that was over 0.1 eV lower (4% of a typical gap) at 10 of 195 charges, by up to 0.85 eV, though at none in a Mo or W dichalcogenide.", "definitions": "A defect counts as named while its guests stay near their sites and no other atom leaves its own by most of a bond. Other defects of the same atoms, such as swaps, weren't searched in full. Charge transition levels are thermodynamic, between the lowest shapes and spins found at each charge, and include the weakly screened energy of charging a sheet in vacuum. Of the band gaps, only the screened hybrid's and G₀W₀'s have that energy too, so a level just beyond another method's edge (a negative depth) can be inside a free sheet's gap. The screened hybrid's depths can be a few tenths of an eV too large, as its gap is mostly wider than G₀W₀'s and lacks spin–orbit coupling. A substrate or a dielectric would narrow the gap, and make donors and acceptors shallower. A carrier spreads over the cell if its mean weight on the outer half of the atoms is over 60% of that on all. A charge that is only such a carrier isn't counted, and a method that doesn't hold a charge has no value for its levels. A defect that is positive at mid-gap acts as a donor, and one that is negative as an acceptor, while a neutral one may still be a deep trap. There two charges are given where a level lies within 0.1 eV, and a neutral defect's spread carrier counts as given up. The screening length is 2π times the in-plane polarisability. One-electron levels are Kohn–Sham eigenvalues above that method's valence band, aligned by the far atoms with no charge correction. They're among the ten bands on either side of the last filled one, less those that spread over the cell. Without spin or spin–orbit coupling each holds two electrons. HSE06's solid reservoirs have r²SCAN+rVV10's cells, which are scaled to its own minimum unless they hold layers, chains or molecules. In a limit that is rich in one of the host's elements, the monolayer sets the other's, and no further compound is considered. A method in which the monolayer is unstable against its elements has no such limits. Heights count from the bent sheet, and nearest atoms are in Å from the defect's middle, with z along the normal. Moments are Hirshfeld's. A small v is a vacancy.", "notes": ["At the charge +2, r²SCAN+rVV10 didn't hold a further hole at the defect.", "At the charge -1, HSE06 didn't hold a further electron at the defect.", "At the charge -2, r²SCAN+rVV10 didn't hold a further electron at the defect."], "host_values": {"lattice_constants_Å": {"HSE06": [3.159], "r²SCAN+rVV10": [3.17], "rev-vdW-DF2": [3.173]}, "bonds_in_HSE06_Å": {"W–S": [2.4]}, "band_gap_eV": {"HSE06": 2.36, "screened hybrid": 2.93, "r²SCAN+rVV10": 1.97, "rev-vdW-DF2": 1.86, "r²SCAN+rVV10 with spin–orbit coupling": 1.71, "G₀W₀ from r²SCAN, on HSE06's structure": 2.7}, "valence_band_from_the_vacuum_eV": {"HSE06": -6.11, "screened hybrid": -6.43, "r²SCAN+rVV10": -5.95, "rev-vdW-DF2": -5.93, "r²SCAN+rVV10 with spin–orbit coupling": -5.72}, "static_screening_length_in_r²SCAN+rVV10_Å": 37.7, "formation_energy_eV_per_formula_unit": {"HSE06": -2.74, "r²SCAN+rVV10": -2.55, "rev-vdW-DF2": -2.49}}, "formation_energy_when_neutral_eV": {"caution": "Some of these results are doubtful; see the notes after them.", "from bcc Li": {"HSE06": 0.25, "r²SCAN+rVV10": 0.05, "rev-vdW-DF2": 0.11, "r²SCAN+rVV10 in the large cell": 0.09}, "notes_on_the_results": {"caution": ["A carrier spreads over the cell, so this value depends on the cell's size. In r²SCAN+rVV10 it moves by +0.25 eV from Γ to the zone's boundary."]}}, "energy_released_as_the_free_neutral_atom_joins_the_sheet_eV": {"HSE06": 1.31, "r²SCAN+rVV10": 1.57, "rev-vdW-DF2": 1.45, "r²SCAN+rVV10 in the large cell": 1.53}, "charge_with_the_Fermi_level_at_mid_gap": {"HSE06": "+1", "screened hybrid": "+1", "r²SCAN+rVV10": "+1", "rev-vdW-DF2": "+1"}, "charges_stable_within_the_gap": {"HSE06": [1, 0], "screened hybrid": [1, 0]}, "charge_transition_levels": [{"transition": "(+1/0)", "caution": "Some of these results are doubtful; see the notes after them.", "from_the_vacuum_eV": {"HSE06": -4.24, "screened hybrid": -4.29, "r²SCAN+rVV10": -4.4, "rev-vdW-DF2": -4.48, "r²SCAN+rVV10 with spin–orbit coupling": -4.42, "r²SCAN+rVV10 in the large cell": -4.35}, "above_the_valence_band_eV": {"HSE06": 1.87, "screened hybrid": 2.14, "r²SCAN+rVV10": 1.55, "rev-vdW-DF2": 1.45, "r²SCAN+rVV10 with spin–orbit coupling": 1.3, "r²SCAN+rVV10 in the large cell": 1.6}, "below_the_conduction_band_eV": {"HSE06": 0.49, "screened hybrid": 0.78, "r²SCAN+rVV10": 0.42, "rev-vdW-DF2": 0.42, "r²SCAN+rVV10 with spin–orbit coupling": 0.41, "r²SCAN+rVV10 in the large cell": 0.37}, "notes_on_the_results": {"caution": ["A carrier spreads over the cell, so this is a shallow, band-like level whose depth is mostly set by the cell's size, above all in the screened hybrid. In r²SCAN+rVV10 it moves by +0.25 eV from Γ to the zone's boundary."]}}], "agreement_of_the_methods": "HSE06, r²SCAN+rVV10 and rev-vdW-DF2 agree on the sign of the formation energy from the elements, and span 0.20 eV, or 80% of the largest. HSE06, screened hybrid, r²SCAN+rVV10 and rev-vdW-DF2 agree on its charge at mid-gap. From the vacuum, the 4 functionals' (+1/0) levels span 0.24 eV, or 10% of HSE06's gap.", "states": [{"charge": 1, "method": "HSE06", "net_spin_μB": 0, "structure": "One Li lies 1.54 Å beyond the sheet's outer plane of atoms, in line with a site of W along the normal, with 3 S at 2.41 Å and 1 W at 3.09 Å.", "Bader_charges_e": ["Li +0.91"], "one_electron_levels_in_the_gap_eV": {"HSE06": [], "r²SCAN+rVV10 with spin–orbit coupling": []}, "charge_correction_eV": 0.94, "nearest_atoms": ["Li 0.00 0.00 3.12", "S 1.60 -0.93 1.58", "S 0.00 1.85 1.58", "S -1.60 -0.93 1.58", "W 0.00 0.00 0.02"], "next_states_found": [{"higher_by_eV": {"HSE06": 0.16}, "net_spin_μB": 0, "structure": "One Li lies 1.64 Å beyond the sheet's outer plane of atoms, in a hollow, with 3 S at 2.46 (×2) and 2.47 Å."}]}, {"charge": 0, "method": "HSE06", "net_spin_μB": 1, "structure": "One Li lies 1.46 Å beyond the sheet's outer plane of atoms, in line with a site of W along the normal, with 3 S at 2.37 Å and 1 W at 3.01 Å.", "largest_moments_μB": ["W 0.16", "W 0.07", "W 0.07", "W 0.07", "W 0.06", "W 0.06", "W 0.06"], "Bader_charges_e": ["Li +0.90"], "electrons_spread_over_the_cell": 1, "one_electron_levels_in_the_gap_eV": {"HSE06": [], "r²SCAN+rVV10 with spin–orbit coupling": []}, "nearest_atoms": ["Li 0.00 0.00 3.03", "S 0.00 1.86 1.57", "S -1.61 -0.93 1.57", "S 1.61 -0.93 1.57", "W 0.00 0.00 0.02"], "next_states_found": [{"higher_by_eV": {"HSE06": 0.17}, "net_spin_μB": 1, "structure": "One Li lies 1.54 Å beyond the sheet's outer plane of atoms, in a hollow, with 3 S at 2.40 Å."}]}], "lowest_neutral_shapes_of_the_search": [{"method": "r²SCAN+rVV10, roughly, in the small cell", "above_the_lowest_eV": 0.0, "net_spin_μB": 1, "structure": "One Li lies 1.48 Å beyond the sheet's outer plane of atoms, in line with a site of W along the normal, with 3 S at 2.37 Å and 1 W at 3.04 Å."}, {"method": "r²SCAN+rVV10, roughly, in the small cell", "above_the_lowest_eV": 0.14, "net_spin_μB": 1, "structure": "One Li lies 1.59 Å beyond the sheet's outer plane of atoms, in a hollow, with 3 S at 2.41 and 2.44 (×2) Å."}], "run_times": ["r²SCAN+rVV10 single point in our DFT code (48 atoms): 13 s on 4 vCPUs (AMD EPYC).", "r²SCAN+rVV10 rough relaxations of the search, up to eight in turn, in our DFT code, 14 runs (49 atoms): 79 to 5,513 s each on 4 vCPUs (AMD EPYC, Intel Xeon).", "relaxations with a learned potential, and not DFT (49 atoms): 5 s on one shared H100.", "relaxations with the learned potential PET-MAD, and not DFT (49 atoms): 76 s on 16 vCPUs (Intel Xeon).", "r²SCAN+rVV10 single point in our DFT code, 4 runs (108 to 109 atoms): 21 to 81 s each on 16 vCPUs (AMD EPYC, Intel Xeon).", "r²SCAN+rVV10 relaxation in our DFT code, 12 runs (109 atoms): 41 to 1,431 s each on 16 vCPUs (AMD EPYC, Intel Xeon).", "HSE06 single point in our DFT code (108 atoms): 15 s on one H200.", "HSE06 relaxation in our DFT code, 4 runs (109 atoms): 116 to 546 s each on 16 vCPUs (AMD EPYC).", "HSE06 relaxation in our DFT code (109 atoms): 17 s on one H100.", "HSE06 search for a lower electronic state in our DFT code, 2 runs (109 atoms): 35 to 43 s each on one H200.", "r²SCAN+rVV10 search for a lower electronic state in our DFT code, 2 runs (109 atoms): 207 to 253 s each on 16 vCPUs (AMD EPYC).", "screened hybrid single point in our DFT code (108 atoms): 20 s on one H200.", "screened hybrid single point with a search for a lower electronic state in our DFT code, 2 runs (109 atoms): 35 to 95 s each on one H200.", "rev-vdW-DF2 single point in our DFT code (108 atoms): 19 s on 16 vCPUs (AMD EPYC).", "rev-vdW-DF2 relaxation with a search for a lower electronic state in our DFT code, 2 runs (109 atoms): 64 to 161 s each on 16 vCPUs (AMD EPYC).", "r²SCAN+rVV10 spin–orbit single point in our DFT code (108 atoms): 9 s on one H200.", "r²SCAN+rVV10 spin–orbit single point with a search for a lower electronic state in our DFT code, 2 runs (109 atoms): 17 to 30 s each on one H200.", "r²SCAN+rVV10 single point in our DFT code (243 atoms): 12 s on one H100.", "r²SCAN+rVV10 relaxation in our DFT code, 2 runs (244 atoms): 14 to 21 s each on one H200."]}